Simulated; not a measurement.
{"material": "A free film of polar orthorhombic (Pca2₁) HfO2 with (100) faces, 6 layers of cations thick, at its crystal's own lattice, with 1 × (O replaced by 2 F) on each face of the cell", "series": ["A free film of polar orthorhombic (Pca2₁) HfO2 with (100) faces, 6 layers of cations thick, at its crystal's own lattice, with both faces ended alike. What changes is the ending.", "A free film of HfO2 with faces that come from the fluorite cube's {100}, 6 layers of cations thick, at its crystal's own lattice, with 1 × (O replaced by 2 F) on each face of the cell. What changes is the phase and its face.", "A free film of a compound in the phase polar orthorhombic (Pca2₁) with (100) faces, 6 layers of cations thick, at its crystal's own lattice, with 1 × (O replaced by 2 F) on each face of the cell. What changes is the compound.", "A free film of polar orthorhombic (Pca2₁) HfO2 with (100) faces, 6 layers of cations thick, at its crystal's own lattice, with n × (O replaced by 2 F) on each face of the cell. What changes is the number n."], "method": "Plane-wave PAW DFT in VASP 6.6.1, with static nuclei and a 600 eV cutoff, on a neutral periodic film of Hf12O22F4 with 14 Å of vacuum and a dipole correction. It was cut from the crystal's r²SCAN+rVV10 structure (indexed on a cell of 5.225, 5.015 and 5.038 Å at 90.0°, 90.0° and 90.0°), with a face of 5.015 × 5.038 Å at 90.0°. Energies are on a 2×2 k-mesh that is shifted off Γ. Levels are on a 2×2 one with Γ, which can miss a band's edge, and so are HSE06's energies, as differences from r²SCAN+rVV10's. One-shot HSE06 is HSE06's energy and levels on r²SCAN+rVV10's orbitals, without self-consistency. There is no vibrational energy, substrate or electrode. The learned potential PET-MAD, with an electrostatic term of ours, relaxed 429 arrangements of a face on 1 cut of the crystal, with the inside held, and then 27 whole films. With its steps, r²SCAN+rVV10 relaxed 3 structures, and this is the lowest that keeps the phase. The others ended +0.04 and +0.08 eV from it. No larger cell was searched, and no other phase unless the film fell into it. Every atom was free, with no symmetry. The other functionals' values are single points on that structure and on its crystal's. By our own marks, a film keeps its phase if at most a twentieth of its middle layers' bonds break, as few are new, and as vectors they lie within 0.35 Å of the crystal's on average. A bond that moves by over 1.2 Å counts as broken.", "known_errors": ["We have no measured energy for this sort of ending.", "The crystals' ionisation energies in HSE06, one-shot or self-consistent, against 9 from photoemission on oxides and GaN: 7% off on average (our mark is 10%), and 3 are too large in size; the changes between them are 71% off (mark 50%), and 24 of 27 go the right way. This missed our marks.", "A search with twice the effort, from another seed, found a lower form, by over 0.02 J/m², in 3 of 34 films with an ending or moved ions that keep their phase. The largest gain was 0.09 J/m², or 8% of their mean surface energy.", "The records give the forms so found, but a film with no such start may have missed as much.", "In PBEsol, Quantum ESPRESSO's energies for each area differ from VASP's by 1.1% on average, in 82 of our bare films.", "On average over the 348 of our bare HfO2 films that had both, one-shot HSE06 differs from self-consistent HSE06 by 0.3% in the energy for each area, +0.05 eV (+0.6%) in the ionisation energy and +0.13 eV (+2.5%) in the gap.", "Another code, our DFT code, with its own PAW files, puts the polar, antipolar and tetragonal crystals' r²SCAN+rVV10 energies over the monoclinic's within 2.1 meV per cation of VASP's, and within 3.5%."], "doubts": ["Some of these results are doubtful; see the notes after them."], "thickness_at_the_crystal's_density_nm": 1.57, "r²SCAN+rVV10_phase": "Of the 42 bonds that its middle has as cut, it has broken 0, and it has made 0 new. As vectors they lie 0.04 Å from the crystal's. The coordination there is 6.8. So it keeps its phase.", "energies": {"about": "The film's energy over that of its crystal and the gases, for the area of its two faces, so it's their mean. The cell takes up 4 HF and gives off 2 H2O, as free molecules at 0 K.", "surface_energy_J_per_m2": {"r²SCAN+rVV10": 0.206, "r²SCAN": -0.007, "PBEsol": 0.069, "LDA": 0.101, "one-shot HSE06": -0.007, "HSE06": -0.011, "spread_as_percent_of_the_main_value": 105}, "the_compound's_usual_phase": "monoclinic (P2₁/c)", "the_film's_energy_over_that_phase's_crystal_and_the_gases_meV_per_cation": {"r²SCAN+rVV10": 98.8, "r²SCAN": 59.7, "PBEsol": 78.3, "LDA": 75.2, "one-shot HSE06": 69.9, "HSE06": 69.7}, "its_own_crystal's_part_of_that_meV_per_cation": {"r²SCAN+rVV10": 44.8, "r²SCAN": 61.7, "PBEsol": 60.0, "LDA": 48.6, "one-shot HSE06": 71.9, "HSE06": 72.4}, "coverage": "3.96 × (O replaced by 2 F) per nm²", "energy_of_the_change_from_the_bare_film_eV": {"for": "each (O replaced by 2 F)", "r²SCAN+rVV10": -2.808, "r²SCAN": -2.695, "PBEsol": -2.465, "LDA": -2.855, "one-shot HSE06": -2.426, "HSE06": -2.421, "methods_agree_on_the_sign": "yes"}}, "r²SCAN+rVV10_stress": {"about": "The film's stress beyond its crystal's, as the mean of its two faces. It's positive where a face would shrink, and x is along the cell's first axis.", "surface_stress_N_per_m": {"xx": 0.11, "yy": -0.6, "xy": -1.92}}, "r²SCAN+rVV10_polarisation": {"cations'_mean_shift_against_the_anions_along_x_y_and_the_normal_A": {"in_the_crystal": [0.0, -0.287, 0.0], "in_the_film's_middle": [0.003, -0.279, 0.0]}, "about_that_shift": "The film's is the crystal's, plus the mean change in each middle cation's offset from the centre of the 8 anions that are its nearest in the unstrained crystal.", "that_shift_in_the_middle_along_the_crystal's_as_percent_of_it": 97}, "levels_eV": {"the_top's_vacuum_over_the_bottom's": {"r²SCAN+rVV10": 0.0, "r²SCAN": 0.0, "PBEsol": 0.0, "LDA": 0.0, "HSE06": 0.0}, "about_the_edges": "Against the vacuum beside each face. The film's own edges are its last filled and first empty levels, wherever in the film they lie. The crystal's edges are those of the bulk, placed by the mean potential at the middle layers' cations, so they leave out surface states and confinement.", "the_film's_own_edges": {"r²SCAN+rVV10": {"top": {"ionisation_energy": 8.27, "electron_affinity": 3.28}, "bottom": {"ionisation_energy": 8.27, "electron_affinity": 3.28}, "gap": 4.99}, "one-shot HSE06": {"top": {"ionisation_energy": 9.08, "electron_affinity": 2.79}, "bottom": {"ionisation_energy": 9.08, "electron_affinity": 2.79}, "gap": 6.29}, "HSE06": {"top": {"ionisation_energy": 9.07, "electron_affinity": 2.92}, "bottom": {"ionisation_energy": 9.07, "electron_affinity": 2.92}, "gap": 6.15}}, "the_crystal's_edges": {"r²SCAN+rVV10": {"top": {"ionisation_energy": 8.3, "electron_affinity": 3.31}, "bottom": {"ionisation_energy": 8.3, "electron_affinity": 3.31}, "gap": 4.99}, "one-shot HSE06": {"top": {"ionisation_energy": 9.05, "electron_affinity": 2.81}, "bottom": {"ionisation_energy": 9.05, "electron_affinity": 2.81}, "gap": 6.24}, "HSE06": {"top": {"ionisation_energy": 9.1, "electron_affinity": 2.95}, "bottom": {"ionisation_energy": 9.1, "electron_affinity": 2.95}, "gap": 6.15}}, "change_in_the_crystal's_ionisation_energy_from_the_bare_film_as_the_faces'_mean": {"r²SCAN+rVV10": 0.26, "one-shot HSE06": 0.25, "HSE06": 0.31, "methods_agree_on_the_sign": "yes"}}, "r²SCAN+rVV10_structure": {"about": "Coordinations are Hoppe's effective ones, with their weighted bond lengths. An anion's charge is Bader's, with its hydrogens'. A face's anions are those down to 1.2 Å under its outer layer of cations.", "space_group_within_0.05_A": "Pc", "its_cut_leaves_two_like_faces": true, "the_crystal": {"coordination": 6.8, "bond_A": 2.131, "bader_charge_e": 2.66, "anions": ["4 O on 3 cations at 2.10 Å, -1.32 e", "4 O on 4 cations at 2.17 Å, -1.34 e"]}, "layers_of_cations_from_the_top": {"coordination": [6.1, 6.6, 6.8, 6.8, 6.6, 6.1], "bond_A": [2.079, 2.126, 2.129, 2.129, 2.126, 2.079], "bader_charge_e": [2.67, 2.66, 2.66, 2.66, 2.66, 2.67]}, "spacings_between_them_A": [2.621, 2.621, 2.619, 2.621, 2.621], "their_changes_from_the_crystal's_percent": [0.3, 0.3, 0.2, 0.3, 0.3], "each_face's_anions_and_any_foreign_ones_inside": {"top": ["2 F on 2 cations at 2.11 Å, -0.75 e", "1 O on 2 cations at 1.95 Å, -1.17 e", "1 O on 3 cations at 2.12 Å, -1.34 e"], "bottom": ["2 F on 2 cations at 2.11 Å, -0.75 e", "1 O on 2 cations at 1.95 Å, -1.17 e", "1 O on 3 cations at 2.12 Å, -1.34 e"]}, "cell_A": [[5.015, 0.0, 0.0], [0.0, 5.038, 0.0], [0.0, 0.0, 29.5]], "fractional_positions": {"F": "0.5614 0.4655 0.7628; 0.0459 0.5700 0.7478; 0.0454 0.0693 0.2522; 0.5608 0.9650 0.2372", "O": "0.4622 0.9639 0.7575; 0.9332 0.0963 0.7032; 0.4606 0.5022 0.6797; 0.4725 0.0025 0.6717; 0.9383 0.6030 0.6586; 0.0771 0.1045 0.6103; 0.5479 0.4911 0.5920; 0.5449 0.9918 0.5848; 0.0766 0.6022 0.5683; 0.9374 0.1026 0.5209; 0.4675 0.4921 0.5034; 0.4675 0.9920 0.4966; 0.9374 0.6025 0.4791; 0.0765 0.1020 0.4317; 0.5448 0.4916 0.4152; 0.5478 0.9910 0.4080; 0.0769 0.6043 0.3897; 0.9381 0.1026 0.3414; 0.4722 0.5021 0.3283; 0.4603 0.0018 0.3203; 0.9328 0.5959 0.2969; 0.4615 0.4633 0.2425", "Hf": "0.2842 0.2428 0.7250; 0.7080 0.7570 0.7192; 0.7468 0.2519 0.6394; 0.2713 0.7423 0.6271; 0.2760 0.2413 0.5502; 0.7393 0.7426 0.5386; 0.7393 0.2425 0.4614; 0.2760 0.7412 0.4498; 0.2710 0.2420 0.3729; 0.7465 0.7515 0.3607; 0.7076 0.2565 0.2808; 0.2838 0.7424 0.2750"}}, "notes_on_the_results": {"doubts": ["The bare film that its change counts from is only metastable, 0.06 J/m² over one that has left the phase, in r²SCAN+rVV10."]}, "run_times": ["a crystal's r²SCAN+rVV10 relaxation in VASP, with steps from PET-MAD (12 atoms): 430 s on 8 vCPUs (AMD EPYC).", "a search of the faces with the learned potential PET-MAD, 5 runs (36 to 38 atoms): 97 to 260 s each on 16 vCPUs (AMD EPYC, Intel Xeon).", "a film's r²SCAN+rVV10 relaxation in VASP, with steps from PET-MAD, 5 runs (36 to 38 atoms): 532 to 812 s each on 16 vCPUs (AMD EPYC, Intel Xeon).", "relaxations with the learned potential PET-MAD, 3 runs (36 to 38 atoms): 30 to 57 s each on 8 vCPUs (AMD EPYC, Intel Xeon).", "a film's single points in VASP, in r²SCAN+rVV10, r²SCAN, PBEsol and the LDA, with Bader's charges by critic2, 2 runs (36 to 38 atoms): 396 to 699 s each on 16 vCPUs (AMD EPYC).", "a film's one-shot HSE06 single point in VASP, after one in r²SCAN+rVV10, 2 runs (36 to 38 atoms): 335 to 398 s each on 16 vCPUs (AMD EPYC).", "a film's HSE06 single point in VASP, after one in r²SCAN+rVV10, 2 runs (36 to 38 atoms): 1,683 to 2,143 s each on 32 vCPUs (AMD EPYC).", "a crystal's single points in VASP, in r²SCAN+rVV10, r²SCAN, PBEsol and the LDA, with Bader's charges by critic2, 2 runs (12 atoms): 174 to 257 s each on 8 vCPUs (AMD EPYC).", "a crystal's one-shot HSE06 single point in VASP, after one in r²SCAN+rVV10, 3 runs (12 atoms): 95 to 135 s each on 8 vCPUs (AMD EPYC).", "a crystal's HSE06 single point in VASP, after one in r²SCAN+rVV10 (12 atoms): 544 s on 16 vCPUs (AMD EPYC).", "a crystal's HSE06 single point in VASP, after one in r²SCAN+rVV10, 2 runs (12 atoms): 583 to 599 s each on 32 vCPUs (AMD EPYC).", "a crystal's r²SCAN+rVV10 relaxation in VASP, with steps from PET-MAD (12 atoms): 473 s on 16 vCPUs (AMD EPYC).", "a crystal's single points in VASP, in r²SCAN+rVV10, r²SCAN, PBEsol and the LDA, with Bader's charges by critic2 (12 atoms): 176 s on 16 vCPUs (AMD EPYC).", "a molecule's r²SCAN+rVV10 relaxation in VASP, and its single points in the other functionals, 2 runs (2 to 3 atoms): 457 to 496 s each on 16 vCPUs (AMD EPYC)."]}